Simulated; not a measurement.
{"formula": "Sr3NbV2O9", "space_group": "P2", "property": "phonon spectrum", "method": {"name": "harmonic phonons by finite displacements in r²SCAN+U", "program": "Our DFT code for the forces and phonopy 4.13 for the interpolation, with our own scripts for the force constants and sums", "known_error": "In our tests of r²SCAN, 11 of 136 crystals with a measured structure had an imaginary mode, and in 7 crystals whose lowest mode was at 20i to 73i cm⁻¹, VASP's lay within 9 cm⁻¹ of it."}, "notes": ["The force constants are from frozen waves at 8 distinct wavevectors, on a superlattice that is at least 11 Å across.", "The LO–TO splitting is from Born charges and ε∞ found by perturbation theory in our DFT code with PBEsol+U, on the crystal as relaxed in PBEsol+U, with a U of 2.4 eV on V, so the longitudinal modes and the highest frequency are less sure than the rest.", "The zone's boundary is listed only where a wave doubles the cell.", "The dispersion's lines are in the reciprocal axes of the conventional cell, and run from Γ up to the wave that doubles the primitive cell. A point with * is interpolated, which is least sure for the lowest branches, and can make a real mode imaginary. At ζ = 0 the longitudinal modes have their shift for that direction.", "A negative frequency is an imaginary one.", "Wavevectors q are in the reciprocal axes of the conventional cell.", "The remaining notes are on the crystal's structure and ground state.", "In our tests on oxides, the gap in r²SCAN with a U missed measured ones by 0.5 eV on average, and was about as often too wide as too narrow.", "r²SCAN+U can choose the wrong magnetic order, or give one to a crystal that really has none.", "With a U, an order of the d orbitals can distort a crystal far more than it really does."], "caution": "Some of these results are doubtful; see the notes after them.", "values": {"has_imaginary_modes": true, "most_imaginary_frequency_cm-1": -63, "most_imaginary_at": "q = (1/2, 0, 0)", "highest_frequency_cm-1": 819, "optical_frequencies_at_gamma_cm-1": [22, 94, 95, 99, 102, 106, 108, 108, 112, 112, 113, 114, 118, 119, 121, 124, 130, 131, 131, 137, 137, 138, 139, 144, 146, 164, 176, 184, 194, 194, 216, 220, 228, 248, 259, 263, 267, 275, 281, 284, 296, 302, 303, 311, 314, 319, 323, 334, 335, 336, 339, 345, 356, 359, 366, 369, 381, 385, 408, 411, 422, 423, 436, 439, 452, 458, 465, 469, 490, 534, 537, 544, 565, 571, 574, 582, 584, 599, 614, 632, 645, 650, 676, 681, 736, 798, 818], "frequencies_at_zone_boundary_cm-1": {"q = (1/2, 0, 0)": [-63, -62, -60, 80, 81, 88, 88, 99, 100, 101, 101, 106, 108, 112, 113, 124, 127, 130, 131, 135, 138, 141, 153, 153, 157, 157, 170, 170, 172, 182, 187, 191, 202, 206, 219, 228, 237, 247, 265, 267, 273, 282, 293, 297, 304, 307, 309, 314, 317, 329, 330, 343, 344, 346, 353, 369, 370, 375, 377, 380, 387, 402, 409, 414, 433, 434, 436, 456, 457, 462, 476, 505, 536, 539, 562, 565, 575, 578, 582, 594, 604, 633, 636, 639, 655, 675, 718, 754, 801, 818], "q = (0, 1/2, 1/2)": [17, 23, 94, 94, 95, 96, 98, 100, 103, 104, 106, 106, 110, 111, 112, 112, 116, 116, 129, 133, 161, 164, 176, 176, 182, 185, 192, 193, 197, 200, 213, 217, 220, 226, 226, 231, 242, 249, 262, 264, 267, 268, 280, 282, 297, 300, 307, 316, 322, 331, 336, 336, 341, 343, 356, 361, 367, 372, 379, 386, 388, 393, 430, 432, 440, 453, 458, 459, 464, 470, 481, 488, 514, 532, 561, 564, 570, 580, 583, 591, 614, 622, 634, 640, 671, 676, 733, 757, 793, 806], "q = (1/2, 0, 1/2)": [57, 59, 90, 90, 91, 92, 93, 93, 95, 96, 104, 106, 110, 111, 118, 118, 123, 123, 126, 126, 126, 128, 141, 146, 155, 156, 162, 163, 167, 173, 174, 179, 216, 222, 223, 228, 238, 242, 254, 264, 281, 289, 294, 297, 302, 310, 312, 322, 323, 330, 339, 339, 345, 348, 350, 356, 359, 365, 368, 371, 384, 390, 422, 427, 429, 430, 447, 450, 461, 474, 484, 492, 539, 539, 556, 559, 574, 575, 579, 588, 608, 634, 635, 644, 663, 664, 720, 742, 809, 812], "q = (0, 0, 1/2)": [65, 66, 67, 67, 72, 75, 102, 102, 109, 110, 112, 113, 113, 114, 114, 115, 118, 120, 121, 125, 146, 147, 150, 151, 153, 155, 160, 166, 167, 174, 177, 181, 199, 202, 202, 206, 250, 253, 264, 267, 271, 284, 286, 288, 296, 301, 306, 309, 325, 334, 338, 342, 344, 345, 349, 350, 359, 367, 398, 401, 407, 408, 417, 423, 428, 430, 447, 458, 461, 464, 473, 484, 536, 543, 547, 566, 578, 580, 585, 594, 609, 630, 644, 649, 671, 680, 698, 750, 805, 811], "q = (0, 1/2, 0)": [91, 91, 93, 94, 95, 97, 104, 104, 105, 106, 107, 112, 113, 114, 114, 116, 121, 122, 127, 130, 131, 135, 164, 166, 166, 175, 191, 196, 198, 199, 216, 226, 230, 234, 240, 241, 244, 246, 246, 248, 254, 256, 294, 299, 301, 302, 306, 315, 315, 321, 321, 325, 339, 341, 354, 358, 381, 387, 395, 401, 405, 407, 412, 414, 421, 438, 461, 464, 469, 474, 476, 487, 516, 538, 552, 556, 564, 574, 582, 600, 611, 622, 634, 648, 672, 678, 744, 750, 793, 806], "q = (1/2, 1/2, 0)": [95, 96, 98, 100, 100, 100, 103, 104, 105, 111, 115, 116, 116, 118, 119, 120, 139, 141, 152, 160, 160, 164, 165, 167, 172, 173, 177, 179, 193, 197, 202, 209, 211, 213, 217, 222, 241, 249, 254, 255, 273, 283, 289, 299, 305, 306, 317, 325, 329, 333, 339, 340, 347, 351, 356, 361, 362, 363, 366, 369, 378, 378, 404, 406, 410, 414, 470, 472, 482, 484, 491, 495, 526, 547, 563, 570, 571, 577, 587, 594, 605, 607, 633, 640, 665, 672, 742, 754, 793, 805], "q = (1/2, 1/2, 1/2)": [97, 99, 99, 99, 101, 101, 102, 103, 105, 106, 108, 109, 111, 114, 123, 127, 129, 130, 145, 147, 151, 153, 155, 156, 165, 168, 179, 186, 191, 193, 198, 202, 209, 212, 234, 238, 262, 267, 275, 275, 290, 290, 295, 296, 303, 304, 307, 309, 314, 318, 326, 326, 330, 330, 346, 347, 351, 354, 381, 386, 402, 402, 408, 410, 414, 426, 461, 463, 474, 477, 491, 502, 528, 549, 554, 554, 570, 571, 580, 585, 616, 618, 638, 639, 669, 669, 733, 761, 795, 806]}, "dispersion_cm-1": {"(ζ, 0, 0)": {"ζ = 0": [0, 0, 0, 22, 94, 95, 99, 102, 105, 108, 108, 112, 112, 113, 114, 118, 119, 121, 124, 130, 131, 132, 137, 137, 139, 144, 146, 163, 164, 177, 184, 194, 194, 216, 220, 228, 248, 259, 263, 267, 275, 281, 284, 298, 302, 311, 312, 314, 322, 332, 335, 336, 339, 345, 355, 359, 366, 368, 381, 385, 407, 411, 417, 423, 423, 436, 444, 453, 458, 465, 470, 490, 534, 543, 544, 566, 574, 574, 582, 599, 606, 614, 645, 647, 653, 681, 728, 747, 798, 818], "ζ = 1/4*": [43, 50, 51, 55, 57, 76, 88, 97, 97, 100, 103, 104, 105, 107, 107, 112, 113, 121, 125, 128, 129, 141, 143, 146, 158, 162, 166, 168, 173, 173, 185, 193, 197, 205, 236, 240, 241, 256, 265, 268, 272, 276, 285, 294, 298, 305, 310, 319, 324, 330, 336, 337, 339, 346, 350, 366, 366, 370, 385, 391, 394, 400, 415, 428, 430, 432, 437, 443, 461, 466, 472, 499, 538, 541, 548, 567, 575, 577, 580, 597, 606, 621, 642, 644, 654, 678, 723, 749, 800, 818], "ζ = 1/2": [-63, -62, -60, 80, 81, 88, 88, 99, 100, 101, 101, 106, 108, 112, 113, 124, 127, 130, 131, 135, 138, 141, 153, 153, 157, 157, 170, 170, 172, 182, 187, 191, 202, 206, 219, 228, 237, 247, 265, 267, 273, 282, 293, 297, 304, 307, 309, 314, 317, 329, 330, 343, 344, 346, 353, 369, 370, 375, 377, 380, 387, 402, 409, 414, 433, 434, 436, 456, 457, 462, 476, 505, 536, 539, 562, 565, 575, 578, 582, 594, 604, 633, 636, 639, 655, 675, 718, 754, 801, 818]}, "(0, ζ, 0)": {"ζ = 0": [0, 0, 0, 22, 94, 95, 99, 102, 105, 108, 110, 111, 113, 113, 114, 118, 119, 121, 124, 131, 131, 132, 137, 138, 139, 143, 146, 158, 164, 176, 184, 194, 194, 216, 220, 228, 249, 261, 263, 274, 280, 281, 294, 296, 302, 303, 311, 319, 323, 330, 334, 337, 338, 345, 356, 359, 361, 369, 378, 381, 408, 410, 417, 422, 424, 439, 442, 452, 458, 465, 469, 491, 534, 537, 545, 565, 571, 581, 584, 599, 609, 632, 634, 650, 663, 676, 723, 736, 798, 818], "ζ = 1/4*": [58, 63, 95, 96, 98, 99, 100, 102, 102, 104, 107, 108, 113, 114, 115, 117, 119, 120, 122, 123, 132, 142, 151, 155, 158, 168, 176, 178, 180, 183, 184, 189, 191, 234, 237, 242, 253, 254, 258, 264, 272, 277, 287, 297, 298, 301, 303, 311, 311, 322, 326, 327, 344, 344, 354, 359, 377, 379, 397, 401, 402, 407, 416, 419, 426, 426, 440, 462, 468, 471, 476, 486, 526, 541, 541, 564, 569, 578, 582, 598, 610, 624, 633, 650, 668, 680, 735, 739, 798, 811], "ζ = 1/2": [91, 91, 93, 94, 95, 97, 104, 104, 105, 106, 107, 112, 113, 114, 114, 116, 121, 122, 127, 130, 131, 135, 164, 166, 166, 175, 191, 196, 198, 199, 216, 226, 230, 234, 240, 241, 244, 246, 246, 248, 254, 256, 294, 299, 301, 302, 306, 315, 315, 321, 321, 325, 339, 341, 354, 358, 381, 387, 395, 401, 405, 407, 412, 414, 421, 438, 461, 464, 469, 474, 476, 487, 516, 538, 552, 556, 564, 574, 582, 600, 611, 622, 634, 648, 672, 678, 744, 750, 793, 806]}, "(0, 0, ζ)": {"ζ = 0": [0, 0, 0, 22, 94, 95, 99, 103, 106, 108, 108, 112, 112, 113, 115, 118, 120, 121, 125, 130, 131, 133, 137, 138, 139, 144, 144, 161, 163, 176, 184, 194, 194, 216, 220, 228, 248, 259, 263, 267, 275, 281, 284, 299, 302, 311, 314, 317, 323, 329, 334, 335, 339, 345, 354, 359, 366, 369, 381, 385, 405, 411, 420, 423, 424, 436, 443, 452, 458, 465, 470, 490, 534, 538, 544, 565, 574, 582, 584, 598, 614, 625, 645, 649, 667, 681, 685, 748, 798, 818], "ζ = 1/4*": [37, 38, 41, 64, 86, 87, 98, 100, 107, 107, 109, 110, 112, 114, 116, 116, 120, 121, 123, 130, 132, 137, 141, 142, 154, 158, 161, 162, 166, 173, 178, 184, 191, 198, 215, 240, 244, 248, 263, 269, 278, 281, 284, 295, 296, 306, 309, 318, 324, 327, 333, 338, 344, 351, 353, 356, 359, 362, 390, 394, 406, 411, 420, 423, 428, 434, 439, 458, 461, 465, 470, 487, 536, 541, 545, 566, 575, 582, 584, 596, 611, 628, 645, 649, 669, 681, 691, 749, 801, 815], "ζ = 1/2": [65, 66, 67, 67, 72, 75, 102, 102, 109, 110, 112, 113, 113, 114, 114, 115, 118, 120, 121, 125, 146, 147, 150, 151, 153, 155, 160, 166, 167, 174, 177, 181, 199, 202, 202, 206, 250, 253, 264, 267, 271, 284, 286, 288, 296, 301, 306, 309, 325, 334, 338, 342, 344, 345, 349, 350, 359, 367, 398, 401, 407, 408, 417, 423, 428, 430, 447, 458, 461, 464, 473, 484, 536, 543, 547, 566, 578, 580, 585, 594, 609, 630, 644, 649, 671, 680, 698, 750, 805, 811]}}, "density_of_states": {"bin_width_cm-1": 50, "percent_of_modes": [1, 7, 16, 11, 7, 7, 11, 8, 6, 6, 3, 6, 4, 2, 2, 1, 1], "percent_imaginary": 0.2}, "mean_frequency_cm-1": null, "zero_point_energy_meV_per_atom": null, "vibrational_entropy_J_per_K_mol_atoms": null, "isochoric_heat_capacity_J_per_K_mol_atoms": null}, "structure": {"cell": {"a": 6.806, "b": 5.552, "c": 9.617, "beta": 90.1}, "sites": [["Sr", "1a", 0, 0, 0], ["Sr", "1b", 0, 0.4843, 0.5], ["Sr", "2e", 0.3281, 0.4897, 0.1663], ["Sr", "2e", 0.3305, 0.9942, 0.6654], ["Nb", "1c", 0.5, 0.9928, 0], ["Nb", "1d", 0.5, 0.4908, 0.5], ["V", "2e", 0.1538, 0.497, 0.8311], ["V", "2e", 0.156, 0.9899, 0.3343], ["O", "1a", 0, 0.4844, 0], ["O", "1b", 0, 0.9839, 0.5], ["O", "2e", 0.0045, 0.2366, 0.752], ["O", "2e", 0.0079, 0.73, 0.7531], ["O", "2e", 0.3297, 0.9933, 0.1663], ["O", "2e", 0.331, 0.2432, 0.417], ["O", "2e", 0.3314, 0.4924, 0.667], ["O", "2e", 0.3315, 0.7457, 0.9164], ["O", "2e", 0.3327, 0.7433, 0.4136], ["O", "2e", 0.3348, 0.2522, 0.9146]], "relaxed_in": "r²SCAN+U (U = 1 eV on V)", "starting_structure": "a calculated one from the Alexandria database"}, "ground_state": {"method": "r²SCAN+U", "program": "our DFT code", "energy_above_hull_meV_per_atom": 0, "magnetic_order": "antiferromagnetic"}, "notes_on_the_results": {"notes": ["There are imaginary modes at 1 of the 8 wavevectors that were calculated. The lowest calculated mode is 63i cm⁻¹ at q = (1/2, 0, 0). It has 100% of its kinetic energy on O. O moves furthest. So the crystal would distort at 0 K, unless zero-point motion prevents it. Heat can make such a structure stable, which harmonic phonons can't show.", "The optical frequencies at Γ are without the shift of the longitudinal modes, which takes none above the highest.", "The sums over the modes don't count as values, since they need every mode to be real. With every imaginary mode, which is 0.2% of all, taken as a real one of the same size, the sums over the zone give a mean frequency of 326 cm⁻¹, a zero-point energy of 60.7 meV per atom, and at 298 K an entropy of 21.7 and a heat capacity of 19.8 J/(K·mol of atoms). The lowest gap in the spectrum runs from 505 to 514 cm⁻¹.", "The forces are those of its calculated antiferromagnetic order at 0 K.", "Its d or f orbitals are ordered, and how its modes split depends on which of their states the search found.", "The remaining notes are on the crystal's structure and ground state.", "The crystal's relaxation began in space group P-3m1 with 15 atoms in the primitive cell, and didn't keep that symmetry.", "Against the structure on which the magnetic orders were first compared, the lowest one's relaxation shifts atoms by up to 0.06 Å."]}, "run_times": {"this_property": ["Our DFT code, r²SCAN+U single point, 417 runs (spin-polarised): from 2.7 min (60 atoms, 72 k-points) to 28 min (120 atoms, 36 k-points) on 16 vCPUs, summing to 54 h.", "Our DFT code, PBEsol+U single point, 4 runs (60 atoms, spin-polarised): from 24 s (12 k-points) to 1.8 min (72 k-points) on 16 vCPUs (AMD EPYC), summing to 4.0 min.", "Our DFT code, PBEsol+U search for the lowest filling of the orbitals (60 atoms, 9 k-points, spin-polarised, light settings): 5.5 min on 16 vCPUs (AMD EPYC).", "Our DFT code, PBEsol+U relaxation (60 atoms, 32 k-points, spin-polarised, 8 steps): 2.0 min on 16 vCPUs (AMD EPYC).", "Our DFT code, PBEsol+U single point with band energies, 3 runs (60 atoms, 60 k-points, spin-polarised): from 1.9 min (bands at 15 k-points) to 4.3 min (bands at 51 k-points) on 16 vCPUs, summing to 9.7 min.", "Our DFT code, PBEsol+U DFPT permittivity and Born charges with their ground state (60 atoms, 36 k-points, further k-points of its own for the field's response, spin-polarised): 15 min on 16 vCPUs (AMD EPYC).", "phonopy, phonon spectrum and thermal properties from given force constants (30 atoms): 26 s on 4 vCPUs (Intel Xeon).", "phonopy, phonon density of states from given force constants (30 atoms): 6 s on 4 vCPUs (Intel Xeon).", "phonopy, phonon dispersion from given force constants (30 atoms): 2 s on 4 vCPUs (Intel Xeon).", "Together these used 879 vCPU-hours."]}}